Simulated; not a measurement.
{"formula": "Ta2Te3Se", "space_group": "P-6m2", "property": "relaxed structure and formation energy", "method": {"name": "r²SCAN+rVV10", "program": "dft", "known_error": "On layered crystals in our tests, it missed measured formation enthalpies by 0.08 eV per atom and volumes by 1.9% on average. Its competing phases and elements may have used any of our builds. Put on one zero, their energies agreed within 0.13 meV per atom in nine of ten, but about one magnetic run in fifty ended in another state."}, "notes": ["The values with spin–orbit coupling rest on a further run, with no atom moved and the spins started along c. All the others leave it out.", "The hull is built from a list of measured and predicted phases of these elements, in the same method. Most of those were relaxed by a learned potential and then loosely by DFT, which in a few left the potential's cell as it was.", "In our tests the cohesive energies of 22 transition metals missed by 0.4 eV per atom on average, and a compound carries its elements' errors in proportion.", "The states at the Fermi level are averaged over about 0.1 eV.", "A label such as Ta1 counts that element's sites, in the structure's order.", "The formation energy is relative to bcc Ta, trigonal Te and trigonal Se.", "Our list of phases has no other structure of this formula, so none was compared.", "The magnetic orders were compared without spin–orbit coupling, which is strong on Ta, and can change which is lowest.", "r²SCAN+rVV10 can give a metal moments that are too large, or that the real one lacks, and can choose the wrong order."], "caution": "Some of these results are doubtful; see the notes after them.", "structure": {"cell": {"a": 3.621, "c": 27.703}, "sites": [["Ta", "1a", 0, 0, 0], ["Ta", "1b", 0, 0, 0.5], ["Ta", "2h", "1/3", "2/3", 0.2435], ["Te", "2g", 0, 0, 0.177], ["Te", "2g", 0, 0, 0.3101], ["Te", "2h", "1/3", "2/3", 0.4335], ["Se", "2h", "1/3", "2/3", 0.0583]], "relaxed_in": "r²SCAN+rVV10", "before_relaxation": {"source": "a calculated one from the Alexandria database", "space_group": "P3m1", "cell": {"a": 3.634, "c": 29.318}, "sites": [["Ta", "1a", 0, 0, 0], ["Ta", "1a", 0, 0, 0.4982], ["Ta", "1b", "1/3", "2/3", 0.245], ["Ta", "1b", "1/3", "2/3", 0.7534], ["Te", "1a", 0, 0, 0.1814], ["Te", "1a", 0, 0, 0.3085], ["Te", "1a", 0, 0, 0.6899], ["Te", "1a", 0, 0, 0.817], ["Te", "1b", "1/3", "2/3", 0.4347], ["Te", "1b", "1/3", "2/3", 0.5617], ["Se", "1b", "1/3", "2/3", 0.0555], ["Se", "1b", "1/3", "2/3", 0.9445]]}}, "values": {"formation_energy_eV_per_atom": -0.518, "energy_above_hull_meV_per_atom": 38, "cohesive_energy_eV_per_atom": 5.0, "band_gap_eV": 0.0, "states_at_fermi_level_per_eV_per_atom": 0.43, "unenhanced_sommerfeld_coefficient_mJ_per_K2_per_mol_of_atoms": 1.02, "density_g_per_cm3": 8.69, "volume_Å3_per_atom": 26.22, "magnetic_order": "ferromagnetic", "kind_of_order_is_decided_in_this_method": false, "net_moment_μB_per_formula_unit": 1.49, "formation_energy_with_spin_orbit_eV_per_atom": -0.516, "band_gap_with_spin_orbit_eV": 0.0, "states_at_fermi_level_with_spin_orbit_per_eV_per_atom": 0.63, "dimensions_of_bonding": 2, "is_polar": false, "nearest_neighbours_Å": {"Ta–Se": 2.64, "Ta–Te": 2.79}, "neighbours": {"Ta1": "6 Se at 2.64 Å and 6 Ta at 3.62 Å [TaSe₆ trigonal prism]", "Ta2 and Ta3": "6 Te at 2.79 Å and 6 Ta at 3.62 Å [TaTe₆ trigonal prism]", "Te1, Te2 and Te3": "3 Ta at 2.79 Å", "Se": "3 Ta at 2.64 Å"}, "lowest_mixture_of_other_formulas": [{"formula": "Ta3Te4Se2", "space_group": "Cm", "share_of_atoms": 0.75, "formation_energy_eV_per_atom": -0.598, "structure_is_from": "our own calculations"}, {"formula": "TaTe2", "space_group": "C2/m", "share_of_atoms": 0.25, "formation_energy_eV_per_atom": -0.428, "structure_is_from": "the Materials Project"}], "energy_above_that_mixture_meV_per_atom": 38}, "notes_on_the_results": {"notes": ["DFT reaches this structure both by itself and after a learned potential has taken the relaxation's first steps. No distortion of lower symmetry was looked for, except any that an order of spins or orbitals brings, so the crystal may be unstable against one.", "The crystal's relaxation began in space group P3m1 with 12 atoms in the primitive cell, and ended within 0.03 Å of the higher symmetry of space group P-6m2.", "Through its 6 Se, Ta1 shares edges with 6 Ta. Through their 6 Te, Ta2 and Ta3 each share edges with 6 Ta.", "The strongest bonds, judged by their lengths, form layers, and the shortest contact between those is Te–Se at 3.90 Å.", "The magnetic order is undecided, since the lowest states are too close to rank with confidence.", "The Ta ions lie on a symmetry axis and, by a rough count from the net moment, may have their d level partly filled, and no run started from a Jahn–Teller distortion that alternates from ion to ion. So r²SCAN+rVV10 could have missed a gap that needs such a distortion, or an order of the orbitals or charges.", "Spin–orbit coupling's change in the states at the Fermi level is so large that it may come from a sharp peak in the density of states, and is then unreliable."]}, "run_times": {"relaxation_and_ground_state": ["The learned potential PET-MAD, first guess at the structure, which DFT may not use (12 atoms): 21 s on 4 vCPUs (Intel Xeon).", "r²SCAN+rVV10 single point, 3 runs (12 atoms): from 20 s (225 k-points, light settings) to 39 s (49 k-points, spin-polarised) on 4 vCPUs (Intel Xeon), summing to 91 s.", "r²SCAN+rVV10 single point, 10 runs (spin-polarised, light settings): from 9 s (12 atoms, 225 k-points) to 58 s (24 atoms, 144 k-points) on 16 vCPUs (AMD EPYC), summing to 4.8 min.", "r²SCAN+rVV10 relaxation, 8 runs (12 atoms): from 18 s (64 k-points, spin-polarised, 6 steps) to 49 s (392 k-points, spin-polarised, 4 steps) on 16 vCPUs (AMD EPYC), summing to 4.9 min.", "r²SCAN+rVV10 single point with band energies (12 atoms, 392 k-points, bands at 107 k-points, spin-polarised): 48 s on 16 vCPUs (AMD EPYC).", "r²SCAN+rVV10 single point with density of states (12 atoms, 144 k-points, 1,152-point k-mesh for the density of states, spin-polarised): 35 s on 16 vCPUs (AMD EPYC).", "r²SCAN+rVV10+SOC single point with density of states (12 atoms, 144 k-points, 1,152-point k-mesh for the density of states): 1.8 min on 16 vCPUs (AMD EPYC).", "Together these used 3.6 vCPU-hours."]}}